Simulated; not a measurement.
{"formula": "LaRuSi2", "space_group": "P2_1/m", "property": "barrier to an atom's migration", "of": {"atom": "Si", "mechanism": "vacancy", "path": "the easiest"}, "method": {"name": "r²SCAN in a supercell, on paths from nudged elastic bands in the learned potential PET-MAD", "program": "The DFT code, with UPET 0.3.1 and ASE 3.30 for the paths", "known_error": ""}, "notes": ["The barrier is the least energy, above the lowest form of one isolated vacancy, at which the hops that were found join into an endless path. The energy to make the vacancy, its binding to other defects, and zero-point motion are left out.", "The supercell has 48 atoms and repeats every 8.6 Å, with the crystal's lattice held. The vacancy is neutral, since the crystal is a metal.", "The potential's own figures and the size corrections come from structures that the learned potential PET-MAD relaxed and DFT didn't. The potential was trained on r²SCAN.", "Only hops between Si's own sites were tried, though in an alloy a path through another element's may be lower.", "Each energy has its own size correction, for the strain between the defect and its periodic copies, which the potential finds in a cell of 288 atoms.", "An element's sites are numbered in the order in which the structure lists them.", "The search follows a limited number of forms and hops, and can miss a lower path.", "Fixed settings of the search for hops, unless a run says otherwise: BFGS relaxes the defect's forms to 0.015 eV/Å or for 150 steps, whichever comes first. Each hop is first relaxed halfway along, in up to 5 of the roomiest ways past the atoms in between. Only hops that may bear on a barrier, and a few more, get a band, by one of those ways. Another way gets one only if its middle lies below that band's top, so a lower way can be missed. A band starts with 5 to 9 images between its ends, and has springs of 1 eV/Å² and the improved tangent. FIRE moves it to 0.3 eV/Å or for 25 steps, and then, with its top image climbing and looser limits for the others, to 0.04 eV/Å or for 80 steps. A band that passes a resting place is split there. A top image that hasn't settled is then moved on its own, by BFGS. A hop is given up if its ends relax to other places, if over 0.12 eV/Å is left on its top image, or if an atom jumps over 2.2 Å between images. In a larger cell BFGS relaxes each form and saddle to 0.01 eV/Å or for 110 steps, with a saddle kept from moving along its unstable mode, or along its band if none is found. It counts as lost there if its fastest atom's distance to one of its 4 nearest neighbours changes by over 0.3 Å. Any band still running 120 minutes into the search is stopped, and so is any relaxation at 180 minutes.", "Fixed settings of the denser bands in PET-MAD: up to 12 hops that still have no saddle, and may decide the easiest path or the barrier that was asked for, get such bands from two starts, and keep the lower. Those have 7 to 35 images between their ends, whatever number the run has set, and springs of 5 eV/Å². FIRE moves them whole for up to 250 steps, and only then do their top images climb, by BFGS. They are given up 220 minutes into the search, and in this potential the search's other two limits on time are 180 minutes longer than usual.", "Fixed settings of DFT's correction of a hop: it takes up to 10 quasi-Newton steps, which start from the potential's force constants and move no atom over 0.2 Å. They end once the next is predicted to change the energy by under 0.02 eV, or 0.06 after the last that is allowed, and that change is added. A saddle whose first forces reach 0.15 eV/Å (rms) is also tested by a step off it, if any step is left."], "values": {"barrier_eV": 1.78, "path_crosses_the_crystal": "along b", "hops_calculated_in_DFT": [{"between": "Si1 and Si1", "length_Å": 2.56, "saddle_above_the_lowest_form_eV": 1.78}], "neighbours_of_the_moving_atom": {"at_the_limiting_saddle": "4 La at 3.03 to 3.09 Å, 2 Si at 3.24 Å and 2 Ru at 3.39 Å", "nearest_other_atom_there": "La at 3.98 Å", "nearest_La_there_had_they_not_moved": "2.95 to 3.03 Å", "nearest_La_when_it_is_on_its_lattice_site": "6 at 3.16 to 3.34 Å"}, "size_correction_in_the_barrier_eV": 0.0, "by_the_learned_potential_alone": {"barrier_eV": 1.7, "energies_along_the_limiting_hop_without_size_correction_eV": [0.0, 0.35, 1.22, 1.7, 1.26, 0.4, 0.02], "limiting_hop_bows_by_Å": 0.0}}, "structure": {"cell": {"a": 4.54, "b": 4.121, "c": 8.388, "beta": 102.69}, "sites": [["La", "2e", 0.0927, 0.25, 0.2017], ["Ru", "2e", 0.38, 0.25, 0.6106], ["Si", "2e", 0.4616, 0.25, 0.9077], ["Si", "2e", 0.8293, 0.25, 0.5062]], "relaxed_in": "r²SCAN", "starting_structure": "a calculated one from the Materials Project"}, "ground_state": {"method": "r²SCAN", "program": "dft", "energy_above_hull_meV_per_atom": 0, "magnetic_order": "none"}, "notes_on_the_results": {"notes": ["As the potential relaxes it, without DFT, the vacancy is lowest at Si1. It is 0.85 eV higher at Si2.", "On the potential's vacancy and saddle, r²SCAN found forces of 0.12 eV/Å (rms). Relaxing them in r²SCAN moved atoms by up to 0.07 Å. That took 1 step for the vacancy and 1 step for the saddle.", "Of 14 candidate hops, the potential has a finished band for 7. The search dropped 4 of the 14 beforehand, for lying over about 5 eV halfway or for sliding to another resting place. With no correction for the cell's size, it has the limiting hop's top at 1.70 eV. The lowest hops that this calculation left to the potential are one from Si2 to Si2, of 2.59 Å, with its top at 2.44 eV; one from Si1 to Si1, of 4.12 Å along b, at 2.89 eV; one from Si2 to Si2, of 3.61 Å, at 3.03 eV. Those with no finished band include one from Si1 to Si2, of 4.93 Å in the ac plane, whose roughly relaxed middle lies at 4.35 eV.", "No barrier is given for all three directions, since the lowest path that was found between Si's own sites needs a hop of 4.00 Å, while Ru's lie 2.39 Å from them, so that a cycle of jumps through those, which isn't tried, may be lower.", "In the supercell the potential has 1.70 eV for the saddle that limits its own easiest path, and on the same structures, with no atom moved, a second potential, PET-OMat, has 1.70 eV."]}, "run_times": {"this_property": ["The learned potential PET-MAD, relaxations and nudged elastic bands for a vacancy's hops, then single points of the smaller cell in PET-OMat (47 atoms, at least 7 paths, minima and saddles relaxed again with 287 atoms): 4.7 min on 16 vCPUs (AMD EPYC).", "The learned potential PET-MAD, finite-difference Hessian to precondition DFT's steps, 2 runs (47 atoms): 37 to 43 s each on 4 vCPUs (AMD EPYC).", "r²SCAN single point, 4 runs (47 atoms, 60 k-points): 32 to 62 s each on 16 vCPUs, summing to 2.8 min.", "Together these used 2.1 vCPU-hours."]}}